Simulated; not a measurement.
{"formula": "Sc2Zn2Sn", "space_group": "P4/mbm", "property": "electric field gradients and quadrupole couplings", "method": {"name": "r²SCAN", "program": "dft", "known_error": "In our tests on 74 crystals, 83 quadrupole couplings of various elements lay typically 10% from the measured ones, and within 25% four times in five, though small ones can be far off."}, "notes": ["The gradients are for atoms at rest. Vzz is the tensor's principal value of largest size. A coupling is the size of eQVzz/h, for the isotope's tabulated quadrupole moment Q (Stone, IAEA, INDC(NDS)-0833, 2021).", "Spin–orbit coupling is left out, which can move the gradients at and beside Sn. In our tests it moved some heavy elements' by next to nothing, and Bi's in Bi₂Se₃ by over half."], "caution": "Some of these results are doubtful; see the notes after them.", "values": {"sites": {"Sc": {"Vzz_1e21_V_per_m2": -3.98, "asymmetry": 0.22, "Vzz_axis": "at right angles to c (towards a neighbouring Sc)", "isotope": "45Sc", "quadrupole_coupling_size_MHz": 21.2, "highest_NQR_line_MHz": 4.51}, "Zn": {"Vzz_1e21_V_per_m2": -6.07, "asymmetry": 0.91, "isotope": "67Zn", "quadrupole_coupling_size_MHz": 17.9, "highest_NQR_line_MHz": 4.8}, "Sn": {"Vzz_1e21_V_per_m2": -4.36, "asymmetry": 0.0}}}, "structure": {"cell": {"a": 6.817, "c": 4.192}, "sites": [["Sc", "4g", 0.168, 0.668, 0], ["Zn", "4h", 0.3751, 0.8751, 0.5], ["Sn", "2b", 0, 0, 0.5]], "relaxed_in": "r²SCAN", "starting_structure": "a calculated one from the Alexandria database"}, "ground_state": {"method": "r²SCAN", "program": "dft", "energy_above_hull_meV_per_atom": 39, "magnetic_order": "none"}, "notes_on_the_results": {"notes": ["At Zn and Sn, a coarser mesh of k-points may change the gradient by up to a quarter, or by 0.04 × 10²¹ V/m² where it is small.", "Where the asymmetry is near 1, Vzz's sign and axis say little."]}, "run_times": {"this_property": ["r²SCAN single point with electric field gradients, 2 runs (10 atoms): 16 s (980 k-points) and 25 s (2,000 k-points) on 16 vCPUs (Intel Xeon)."]}}